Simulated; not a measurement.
{"formula": "Ta6RhIr", "space_group": "Pm-3", "property": "electric field gradients and quadrupole couplings", "method": {"name": "r²SCAN", "program": "dft", "known_error": "In our tests on 74 crystals, 83 quadrupole couplings of various elements lay typically 10% from the measured ones, and within 25% four times in five, though small ones can be far off."}, "notes": ["The gradients are for atoms at rest. Vzz is the tensor's principal value of largest size. A coupling is the size of eQVzz/h, for the isotope's tabulated quadrupole moment Q (Stone, IAEA, INDC(NDS)-0833, 2021).", "Spin–orbit coupling is left out, which can move the gradients at and beside Ta and Ir. In our tests it moved some heavy elements' by next to nothing, and Bi's in Bi₂Se₃ by over half."], "values": {"sites": {"Ta": {"Vzz_1e21_V_per_m2": 16.1, "asymmetry": 0.19, "Vzz_axis": "along ⟨100⟩ (towards a neighbouring Ta)", "isotope": "181Ta", "quadrupole_coupling_size_MHz": 1237, "highest_NQR_line_MHz": 264}, "Rh": {"Vzz_1e21_V_per_m2": 0.0}, "Ir": {"Vzz_1e21_V_per_m2": 0.0}}}, "structure": {"cell": {"a": 5.139}, "sites": [["Ta", "6f", 0.2503, 0, 0.5], ["Rh", "1a", 0, 0, 0], ["Ir", "1b", 0.5, 0.5, 0.5]], "relaxed_in": "r²SCAN", "starting_structure": "a calculated one from the Open Quantum Materials Database"}, "ground_state": {"method": "r²SCAN", "program": "dft", "energy_above_hull_meV_per_atom": 1, "magnetic_order": "none"}, "notes_on_the_results": {"notes": ["By Löwdin's projections, Ta's d orbitals hold 4.09 electrons, and dxy + dx²−y² − (dxz + dyz)/2 − dz² is −0.39, with z along the axis of Vzz. These counts move charge from anions to cations, so they compare only between sites with like neighbours, and to about 0.03 electron. A positive imbalance makes Vzz more positive, but uneven p orbitals, which aren't counted, often outweigh it."]}, "run_times": {"this_property": ["r²SCAN single point with electric field gradients (8 atoms, 2,916 k-points): 10 s on 16 vCPUs (AMD EPYC).", "r²SCAN single point with electric field gradients (8 atoms, 1,372 k-points): 15 s on 4 vCPUs (AMD EPYC).", "r²SCAN single point (8 atoms, 686 k-points): 10 s on 4 vCPUs (AMD EPYC).", "Together these used 4.3 vCPU-minutes."]}}